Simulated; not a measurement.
{"formula": "BN", "space_group": "P6_3/mmc", "property": "point defect", "of": {"defect": "interstitial P"}, "method": {"name": "HSE06 supercell at one k-point, with the atoms relaxed from where r²SCAN+rVV10 left them after a search in PBEsol, and corrected for its size, with r²SCAN+rVV10's changes of energy in a larger supercell of 200 atoms", "program": "VASP 6.6.1, with our DFT code for the band gap and the permittivities, and pydefect 0.10.1 for the correction", "known_error": "This sort of defect wasn't checked systematically, but donors' levels deeper than 0.1 eV were 0.3 eV from measured ones on average, and anion vacancies' 0.5 eV; those tests had no larger supercell and no relaxation in the hybrid. This method failed a later check on impurities of many sorts, though it would have passed without the cases in Ge. It missed 11 of 52 measured levels, and we allowed at most a fifth. With each missed one put at a band edge, it was off by 17% of the gap on average, and a guess of mid-gap by 24%. That leaves out 54 more, which it hadn't settled or hadn't been run for. Of the 33 in hosts other than Ge it missed 2, and was off by 9%, against that guess's 24%."}, "notes": ["Charges from +3 to −3 were calculated, in a supercell of 96 atoms whose images lie 9.9 Å apart. There, at one mean-value k-point, away from Γ, VASP relaxed 21 defect structures with PBEsol, and then, with r²SCAN+rVV10, the best at each charge that the defect held. A relaxation stops, often at its first step in the second functional, once it is predicted to gain under 4 meV more in the first or 8 meV in the second, and that gain is counted. One that runs out of steps may have up to 50 meV left. The size correction (after Kumagai and Oba) uses a static permittivity of 3.2 to 6.3 by axis.", "Each charge's spin was chosen at a k-point that splits degenerate levels, and in PBEsol unless another came close there, so a higher one may be the true one. Only its likeliest places were calculated, so a lower one may have been missed. Only the nearest neighbours are listed, so longer bonds may be left out.", "The remaining notes are on the crystal's structure and ground state.", "The gap in r²SCAN+rVV10 is typically 20 to 30% too narrow, by our tests."], "caution": "Some of these results are doubtful; see the notes after them.", "values": {"host_band_gap_eV": 5.52, "stable_charges": [2, 1, 0, -1, -2], "transition_levels": [{"charges": "+2/+1", "above_valence_band_eV": 0.35, "below_conduction_band_eV": 5.17}, {"charges": "+1/0", "above_valence_band_eV": 1.84, "below_conduction_band_eV": 3.68}, {"charges": "0/-1", "above_valence_band_eV": 2.79, "below_conduction_band_eV": 2.72}, {"charges": "-1/-2", "above_valence_band_eV": 4.94, "below_conduction_band_eV": 0.58}], "capture_of_a_carrier": {"charge_before": -1, "captures": "hole", "zero_phonon_line_eV": 2.79, "relaxation_energy_eV": 0.7, "mean_phonon_energy_meV": 100, "huang_rhys_factor": 6.9, "classical_barrier_to_nonradiative_capture_eV": 1.58, "emission_peak_if_radiative_eV": 2.1, "emission_width_at_300_K_eV": 0.63}}, "structure": {"cell": {"a": 2.501, "c": 6.526}, "sites": [["B", "2c", "1/3", "2/3", 0.25], ["N", "2d", "1/3", "2/3", 0.75]], "relaxed_in": "r²SCAN+rVV10", "starting_structure": "a measured one from the Crystallography Open Database"}, "ground_state": {"method": "r²SCAN+rVV10", "program": "our DFT code", "energy_above_hull_meV_per_atom": 0, "magnetic_order": "none"}, "notes_on_the_results": {"notes": ["VASP then relaxed the perfect cell and seven of the defect's structures in HSE06, on the same lattice but without dispersion forces. The perfect cell's atoms hardly moved. The valence-band top is the perfect cell's highest level, moved by r²SCAN's step from its k-point to the true top, and the gap of 5.5 eV is HSE06's by our DFT code.", "With r²SCAN+rVV10, VASP also relaxed the states that are stable or nearly so in a larger supercell, of 200 atoms whose images lie 12.5 Å apart, and corrected them likewise. That changed their energies by −0.02 eV at +2, −0.05 eV at +1, −0.07 eV at 0, −0.04 eV at −1 and −0.08 eV at −2. HSE06 wasn't run in that cell, and its energies at those charges are given the same changes.", "As the Fermi level rises through the gap, the defect's charge goes from +2 to +1, then 0, then −1, then −2. (+2/+1) lies 0.35 eV above the valence-band top and 5.17 eV below the conduction-band bottom. (+1/0) lies 1.84 eV above the valence-band top and 3.68 eV below the conduction-band bottom. (0/−1) lies 2.79 eV above the valence-band top and 2.72 eV below the conduction-band bottom. (−1/−2) lies 4.94 eV above the valence-band top and 0.58 eV below the conduction-band bottom.", "Counting from the valence-band top, the study from r²SCAN+rVV10's energies, in the same gap, has (+2/+1) at 0.27 eV; (+1/0) at 1.89 eV; (0/−1) at 2.87 eV; (−1/−2) at 4.95 eV.", "At a charge of −2, with one unpaired electron and 45% of the atoms' spin on one P and one N, it has 4 B at 1.95 to 2.21 Å and 1 N at 2.16 Å, and one N atom has moved 1.0 Å away from it. At a charge of −1, it has 1 N at 1.88 Å and 3 B at 1.98 to 2.01 Å. At a charge of 0, with one unpaired electron and 60% of the atoms' spin on one P, it has 1 N at 1.87 Å and 3 B at 1.99 to 2.27 Å. At a charge of +1, with two unpaired electrons and 66% of the atoms' spin on one P, it has 1 N at 1.86 Å. At a charge of +2, with one unpaired electron and 60% of the atoms' spin on one P, it has 2 N at 1.96 Å and 1 B at 2.10 Å.", "At a charge of +3 it can rearrange, but the best such structure that was found misses being stable by 0.52 eV where it comes nearest: it has 6 N at 2.20 to 2.35 Å and 6 B at 2.39 to 2.44 Å.", "The defect's own relaxation in HSE06 gained 0.05 eV at +3, 0.05 eV at +2, 0.02 eV at +1, 0.03 eV at 0, 0.02 eV at −1, 0.02 eV at −2 and 0.04 eV at −3.", "At a charge of −1 the defect can capture a hole from the valence-band top, which frees 2.79 eV. The atoms then move, by 1.9 amu^½ Å in mass-weighted distance, and give 0.70 eV to phonons, so the emission peaks at 2.10 eV. Of that relaxation, 0.13 eV is the correction for the cell's size, mostly for the ions' polarisation beyond it. The motion and its forces are only those within the cell. By the forces that set off that motion, the phonons' mean energy is 100 meV, and so the Huang–Rhys factor is 6.9. That makes the band 0.62 eV wide at half its height in the cold, and 0.63 eV at 300 K. The two states' parabolas cross 1.6 eV up, which is the classical barrier to capture without light. Any error in HSE06's gap passes into these energies. Stiff modes rule the phonons' mean energy, so the Huang–Rhys factor is a lower bound. In our one test, HSE06 put the emission of C in GaN 0.6 eV too low.", "HSE06 often makes so wide a gap too narrow, by a few tenths of an eV or, in the widest, by over 2 eV, so levels may lie further from one edge or both than is given, and one just inside the true gap may be missed.", "The functionals r²SCAN+rVV10, HSE06 and DD-RSH-CAM agree that this defect can turn positive (a donor level) or negative (an acceptor level), and that it is stable at a charge of +2, +1, 0, −1 and −2. A level counts here however deep it is, and needn't dope the crystal. Of the levels that can be compared, (+2/+1) differs most: r²SCAN+rVV10, HSE06 and DD-RSH-CAM put it 5%, 6% and 14% of the way up their gaps, and differ by 9% of the gap. These results aren't independent: each hybrid starts from r²SCAN+rVV10's structures and spins and tries no other charge, and r²SCAN+rVV10 takes HSE06's band edges.", "Across a series of dopants between the atoms in this crystal, r²SCAN+rVV10, HSE06 and DD-RSH-CAM agree on the trend of the levels that all three give as values. Among 7 dopants, 41 pairs of those levels have the same charges and lie at least 5% of the gap apart in some functional, and all three put 41 of these pairs in the same order. That leaves out any level that one of them doesn't settle, on which they may agree less. On whether a dopant can turn positive, negative, both or neither anywhere in the gap, they agree for 7 of the 7 whose stable charges all three give."]}, "run_times": {"this_property": ["Our DFT code, r²SCAN single point, 2 runs (4 atoms): 3 s (324 k-points) and 7 s (1,350 k-points) on 4 vCPUs.", "Our DFT code, r²SCAN single point with band energies, 4 runs (4 atoms): from 2 s (720 k-points, bands at 4 k-points) to 4 s (324 k-points, bands at 140 k-points) on 4 vCPUs, summing to 12 s.", "Our DFT code, HSE06 single point with band energies (4 atoms, 192 k-points, bands at 6 k-points): 12 s on 16 vCPUs (AMD EPYC).", "Our DFT code, r²SCAN DFPT Γ-point phonons, permittivity and Born charges with their ground state (4 atoms, 324 k-points, further k-points of its own for the field's response): 8 s on 4 vCPUs (Intel Xeon 6975P-C).", "pydefect, finite-size charge corrections, 36 runs: 2 to 4 s each on 4 vCPUs, summing to 94 s.", "Its runs, timed or not, include those on the perfect crystal, and the semilocal search for the defect's structures."]}}